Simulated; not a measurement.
{"formula": "Zn2Sn2AsP3", "space_group": "C2", "property": "point defect", "of": {"defect": "As vacancy"}, "method": {"name": "HSE06 supercell at one k-point, with the atoms held where r²SCAN left them after a search in PBEsol, and corrected for its size", "program": "VASP 6.6.1, with our DFT code for the band gap and the permittivities, and pydefect 0.10.1 for the correction", "known_error": "Seven anion vacancies' levels were 0.5 eV from measured ones on average."}, "notes": ["Charges from +3 to −1 were calculated, in a supercell of 48 atoms whose images lie 10.7 Å apart. There, at one mean-value k-point, away from Γ, VASP relaxed twelve defect structures with PBEsol, and then, with r²SCAN, the best at each charge that the defect held. A relaxation stops, often at its first step in the second functional, once it is predicted to gain under 4 meV more in the first or 8 meV in the second, and that gain is counted. One that runs out of steps may have up to 50 meV left. The size correction (after Kumagai and Oba) uses a static permittivity of 13.2 to 13.7 by axis."], "structure": {"cell": {"a": 12.781, "b": 5.695, "c": 5.71, "beta": 116.55}, "sites": [["Zn", "4c", 0.1293, 0, 0.8695], ["Sn", "4c", 0.1256, 0.512, 0.379], ["As", "2a", 0, 0.229, 0], ["P", "2b", 0, 0.7797, 0.5], ["P", "4c", 0.2501, 0.2582, 0.7693]], "relaxed_in": "r²SCAN", "starting_structure": "a calculated one from the Open Quantum Materials Database"}, "values": {"host_band_gap_eV": 1.39, "stable_charges": [1, 0, -1], "transition_levels": [{"charges": "+1/0", "above_valence_band_eV": 0.61, "below_conduction_band_eV": 0.78}, {"charges": "0/-1", "above_valence_band_eV": 0.88, "below_conduction_band_eV": 0.51}]}, "ground_state": {"method": "r²SCAN", "program": "our DFT code", "energy_above_hull_meV_per_atom": 3, "magnetic_order": "none"}, "notes_on_the_results": {"notes": ["VASP then ran HSE06 on three of the defect's structures and on the perfect cell, with the atoms held. Those are the states that were stable in r²SCAN or might become so, and the hybrid hasn't tested any other charge. The valence-band top is the perfect cell's highest level, moved by r²SCAN's step from its k-point to the true top, and the gap of 1.4 eV is HSE06's by our DFT code. These values leave out spin–orbit coupling, which narrows the ground state's gap by 0.04 eV.", "As the Fermi level rises through the gap, the defect's charge goes from +1 to 0, then −1. (+1/0) lies 0.61 eV above the valence-band top and 0.78 eV below the conduction-band bottom. (0/−1) lies 0.88 eV above the valence-band top and 0.51 eV below the conduction-band bottom.", "Counting from the valence-band top, the study from r²SCAN's energies, in the same gap, has (+1/0) at 0.59 eV; (0/−1) at 0.89 eV.", "At a charge of +1, its 2 nearest Zn (at first 2.47 Å away) move about 0.35 Å outwards, and its 2 nearest Sn (at first 2.60 Å away) move about 0.3 Å inwards. At a charge of 0, with one unpaired electron and 63% of the atoms' spin on two Sn and two P, its 2 nearest Zn (at first 2.47 Å away) move about 0.35 Å outwards, and its 2 nearest Sn (at first 2.60 Å away) move about 0.35 Å inwards. At a charge of −1, its 2 nearest Zn (at first 2.47 Å away) move about 0.3 Å outwards, and its 2 nearest Sn (at first 2.60 Å away) move about 0.45 Å inwards.", "The remaining notes are on the crystal's structure and ground state.", "At its size, the gap in r²SCAN is typically 20 to 40% too narrow, by our tests, and can be under half the real one."]}, "run_times": {"this_property": ["Our DFT code, r²SCAN single point (8 atoms, 48 k-points): 13 s on 4 vCPUs (Intel Xeon Platinum 8488C).", "Our DFT code, HSE06 single point with band energies (8 atoms, 75 k-points, bands at 3 k-points): 86 s on 16 vCPUs (Intel Xeon).", "Our DFT code, r²SCAN single point with band energies (8 atoms, 5×5×5 k-mesh, bands at 4 k-points): 14 s on 4 vCPUs (Intel Xeon).", "Our DFT code, r²SCAN DFPT Γ-point phonons, permittivity and Born charges with their ground state (8 atoms, 128 k-points, 9×9×9 k-mesh for the density and further k-points of its own for the field's response): 2.2 min on 16 vCPUs (AMD EPYC).", "pydefect, finite-size charge corrections, 13 runs: 2 to 3 s each on 4 vCPUs, summing to 32 s.", "Its runs, timed or not, include those on the perfect crystal, and the semilocal search for the defect's structures."]}}